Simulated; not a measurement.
{"formula": "Cs2Se2Cl", "space_group": "C2/m", "property": "plasma frequency and Fermi velocity", "method": {"name": "r²SCAN+rVV10", "program": "The DFT code and BoltzTraP2 26.3.1", "known_error": "In our tests on 28 metals, its plasma frequencies missed the measured ones by 13% in the median and were mostly too high, most of all in the magnets Fe and FeSn, at 1.7 and 2.6 times the measured."}, "caution": "Some of these results are doubtful; see the notes after them.", "structure": {"cell": {"a": 17.342, "b": 4.732, "c": 11.472, "beta": 122.91}, "sites": [["Cs", "4i", 0.0588, 0, 0.216], ["Cs", "4i", 0.1803, 0, 0.7544], ["Se", "4i", 0.2911, 0, 0.4938], ["Se", "4i", 0.4535, 0, 0.5552], ["Cl", "4i", 0.1603, 0, 0.0395]], "relaxed_in": "r²SCAN+rVV10", "starting_structure": "a calculated one from the Alexandria database"}, "values": {"plasma_frequency_eV": null, "rms_fermi_velocity_1e5_m_per_s": null, "resistivity_times_mean_free_path_1e-16_ohm_m2": null}, "ground_state": {"method": "r²SCAN+rVV10", "program": "dft", "energy_above_hull_meV_per_atom": 106, "magnetic_order": "none"}, "notes_on_the_results": {"notes": ["The sums over the Fermi surface are at 300 K, without spin–orbit coupling. The plasma frequency is Drude's, unscreened. All electrons are taken to have one mean free path λ, which isn't calculated. Correlations that make electrons heavier are left out. The figures below failed a check, so they are only a guide, and aren't given as values.", "The plasma frequency is 0.55 eV along b, 0.40 along a and 0.02 normal to the ab plane, with a root mean square of 0.40. The root-mean-square velocity is 3.89 × 10⁵ m/s. On their own k-mesh, these sums have 0.016 states per eV and atom at the Fermi level.", "The resistivity times λ is 678 × 10⁻¹⁶ Ω m² along b, 1100 along a and over 100000 normal to the ab plane, with a harmonic mean of 1300. A product of over 999 isn't given as a value, since it is only rough, and the k-mesh's noise can make it far too low.", "With under 0.02 states per eV and atom at the Fermi level the sums are unsure, since the k-meshes may miss or misjudge such small pockets of carriers. The valence and conduction bands overlap by next to nothing, if at all, so the number of carriers depends strongly on the temperature.", "These figures aren't settled: between the two densest k-meshes that were used, the lowest, the middle and the highest plasma frequency differ by 0.01, 0.10 and 0.14 eV, and their root mean square by 25%.", "A plasma frequency under 0.2 eV may be mostly the k-mesh's noise.", "A check of the slopes at some points suggests that the interpolation makes the plasma frequency about 5% too low.", "The remaining notes are on the crystal's structure and ground state.", "The ground state's bands, in r²SCAN+rVV10, touch or overlap only slightly, and that functional can close a real gap."]}, "run_times": {"this_property": ["r²SCAN+rVV10 single point with band energies, 15 runs (10 atoms, 60 k-points): from 14 s (bands at 58 k-points) to 2.1 min (bands at 2,118 k-points) on 16 vCPUs, summing to 14 min.", "BoltzTraP2, band interpolation and Boltzmann transport, 5 runs (10 atoms, 2 bands): from 3 s (58 irreducible k-points) to 60 s (2,974 irreducible k-points) on 4 vCPUs (AMD EPYC), summing to 76 s.", "BoltzTraP2, band interpolation and Boltzmann transport (10 atoms, 2 bands, 8,470 irreducible k-points): 3.1 min on 32 vCPUs (AMD EPYC).", "Together these used 5.4 vCPU-hours."]}}